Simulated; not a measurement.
{"formula": "C9H10F6O5", "space_group": "P2_1", "property": "orbital make-up of the electronic states", "method": {"name": "r²SCAN+rVV10, with Löwdin's projections of the states", "program": "our DFT code", "known_error": "In our tests on 61 crystals, our DFT code and VASP agreed within 0.05 eV on a centre and 1 point on a share nine times in ten, but another choice of orbitals often changes a share by 10 to 60% of itself, and typically moves a centre by 0.1 eV, or by 0.3 for an early metal's d and 0.7 for a metal's p."}, "notes": ["Our DFT code projects the states on free atoms' orbitals, made orthogonal by Löwdin's method, and our own script averages over energy, so counts and shares are approximate.", "A shell's centre is the mean energy of the middle 80% of its filled states, over all its element's atoms, and its marks are the means around their 10% and 90% points. Its count includes its share of the bonds, so a formally empty shell has one too.", "Energies are from the valence-band top, and states are counted down to −12 eV. A shell may have gaps between its marks, so its centre is a mean and needn't be a level. Weight in a distant band can pull a mark far out, and the centre too.", "The shares of the highest filled and the lowest empty state are means over any states that are degenerate with them. Those within 0.3 eV can differ, since a flatter band nearby can outweigh that state.", "The rest of the states lies in shells that aren't named, such as most elements' outer s, or in no orbital, as between the atoms.", "The remaining notes are on the crystal's structure and ground state.", "In a crystal of molecules, the gap in r²SCAN+rVV10 was typically 35 to 45% narrower than by G₀W₀ in our tests."], "caution": "Some of these results are doubtful; see the notes after them.", "values": {"filled_shells": {"C 2p": {"electrons_per_atom": 2.3, "centre_eV": -5.35, "lower_mark_eV": -9.7, "upper_mark_eV": -2.1}, "H 1s": {"electrons_per_atom": 0.7, "centre_eV": -5.07, "lower_mark_eV": -10.8, "upper_mark_eV": -2.3}, "O 2p": {"electrons_per_atom": 4.6, "centre_eV": -3.6, "lower_mark_eV": -8.5, "upper_mark_eV": -0.4}, "F 2p": {"electrons_per_atom": 5.3, "centre_eV": -5.43, "lower_mark_eV": -9.4, "upper_mark_eV": -3.5}}, "shares_within_0.3_eV_of_the_valence_band_top_percent": {"O 2p": 73, "C 2p": 19, "H 1s": 4, "F 2p": 1, "the rest": 4}, "shares_within_0.3_eV_of_the_conduction_band_bottom_percent": {"C 2p": 52, "O 2p": 34, "H 1s": 7, "the rest": 7}, "shares_of_the_highest_filled_state_percent": {"O 2p": 73, "C 2p": 20, "H 1s": 3, "the rest": 3}, "shares_of_the_lowest_empty_state_percent": {"C 2p": 51, "O 2p": 34, "H 1s": 8, "the rest": 8}}, "structure": {"cell": {"a": 9.43, "b": 6.397, "c": 9.962, "beta": 106.08}, "sites": [["C", "2a", 0.0129, 0, 0.1942], ["C", "2a", 0.0577, 0.2923, 0.7881], ["C", "2a", 0.0832, 0.6403, 0.9145], ["C", "2a", 0.1647, 0.8654, 0.5062], ["C", "2a", 0.1891, 0.031, 0.4047], ["C", "2a", 0.2616, 0.9459, 0.2941], ["C", "2a", 0.3702, 0.2806, 0.2176], ["C", "2a", 0.4034, 0.0659, 0.292], ["C", "2a", 0.4944, 0.9314, 0.2147], ["H", "2a", 0.0197, 0.6897, 0.2842], ["H", "2a", 0.0267, 0.7876, 0.9183], ["H", "2a", 0.0288, 0.7923, 0.6087], ["H", "2a", 0.0936, 0.2133, 0.8887], ["H", "2a", 0.1093, 0.5665, 1.0169], ["H", "2a", 0.1532, 0.3182, 0.7487], ["H", "2a", 0.1866, 0.6706, 0.8895], ["H", "2a", 0.2542, 0.1562, 0.4672], ["H", "2a", 0.2925, 0.7818, 0.3165], ["H", "2a", 0.4199, 0.6501, 0.5594], ["O", "2a", 0.0535, 0.1148, 0.3237], ["O", "2a", 0.0489, 0.9086, 0.5498], ["O", "2a", 0.1515, 0.9688, 0.1654], ["O", "2a", 0.2443, 0.7145, 0.5444], ["O", "2a", 0.4802, 0.0947, 0.4309], ["F", "2a", 0.2654, 0.3847, 0.2591], ["F", "2a", 0.3249, 0.2648, 0.0782], ["F", "2a", 0.4076, 0.8288, 0.1052], ["F", "2a", 0.4107, 0.5468, 0.8329], ["F", "2a", 0.4259, 0.29, 0.6971], ["F", "2a", 0.4911, 0.4002, 0.2505]], "relaxed_in": "r²SCAN+rVV10", "starting_structure": "a measured one from the Crystallography Open Database"}, "ground_state": {"method": "r²SCAN+rVV10", "program": "our DFT code", "energy_above_hull_meV_per_atom": 244, "magnetic_order": "none"}, "notes_on_the_results": {"notes": ["What a shell has below the lowest energy that is counted, as in the 2s bands of N, O and F, is left out, so its count can be short. That limit may run through a band here, so the marks and centres of H 1s may depend on it.", "The remaining notes are on the crystal's structure and ground state.", "Its volume ends 6% smaller than in the measured structure from which it began. The calculation leaves out thermal and zero-point expansion."]}, "run_times": {"this_property": ["Our DFT code, r²SCAN+rVV10 single point with density of states (60 atoms, 36 k-points, 324-point k-mesh for the density of states): 4.1 min on 16 vCPUs (Intel Xeon)."]}}